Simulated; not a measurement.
{"formula": "Rb2NaVI6", "space_group": "C2/m", "property": "band gap", "method": {"name": "HSE06, without phonons or spin–orbit coupling, but for the values that name the coupling", "program": "dft", "known_error": "In our tests on 44 magnetic insulators of 3d metals, HSE06 missed the measured gap, mostly an edge of absorption, by 0.7 eV on average, and was usually too wide."}, "notes": ["The least direct gap is taken within one spin.", "HSE06 can hold up moments and open a false gap in a compound that is really a metal, as many with one d electron or a mixed valence are.", "That is with the moments along c, and is only an estimate, since a magnet's band edges may be other states in the two methods.", "Coordinates of k are in the reciprocal axes of the conventional cell.", "The remaining notes are on the crystal's structure and ground state.", "r²SCAN+U+rVV10 can choose the wrong magnetic order, or give one to a crystal that really has none.", "With a U, an order of the d orbitals can distort a crystal far more than it really does."], "caution": "The crystal's structure or ground state is in some doubt; see the notes after the results.", "structure": {"cell": {"a": 13.582, "b": 7.961, "c": 7.484, "beta": 102.59}, "sites": [["Rb", "4i", 0.3315, 0, 0.2609], ["Na", "2a", 0, 0, 0], ["V", "2c", 0, 0, 0.5], ["I", "4i", 0.1732, 0, 0.7959], ["I", "8j", 0.0875, 0.2458, 0.3208]], "relaxed_in": "r²SCAN+U+rVV10 (U = 1 eV on V)", "starting_structure": "a calculated one, made by putting other elements into a structure from the Materials Project or the Crystallography Open Database and relaxing it with the learned potential PET-OMat"}, "values": {"band_gap_eV": 1.87, "gap_type": "indirect", "valence_top_at": "Γ", "conduction_bottom_at": "zone-boundary point k = (0, 0, 0.5)", "least_direct_gap_eV": 1.91, "least_direct_gap_at": "Γ", "band_gap_with_spin_orbit_eV": 1.62, "sizes_of_the_largest_moments_within_atomic_spheres_μB": {"V": 1.99}}, "ground_state": {"method": "r²SCAN+U+rVV10", "program": "dft", "energy_above_hull_meV_per_atom": 21, "band_gap_eV": 1.04, "band_gap_with_spin_orbit_eV": 0.79, "magnetic_order": "ferromagnetic", "kind_of_order_is_decided_in_this_method": false}, "notes_on_the_results": {"notes": ["Both edges belong to the majority spin.", "The gap with spin–orbit coupling is HSE06's, less the 0.25 eV that the coupling takes from the gap in r²SCAN+U+rVV10 on this structure.", "The remaining notes are on the crystal's structure and ground state.", "The crystal's relaxation moved far from the starting structure.", "The crystal's relaxation began in space group P-3m1 with 10 atoms in the primitive cell, and didn't keep that symmetry.", "The magnetic order is undecided, since the lowest states are too close to rank with confidence. The spins lie 7.5 Å or more apart and hardly couple, so they would be paramagnetic at all but the lowest temperatures.", "The gap depends on the order: in r²SCAN+U+rVV10 and on the same k-points, another state, with opposed spins and no net moment, has a gap that is 0.11 eV wider."]}, "run_times": {"this_property": ["HSE06 single point with band energies (10 atoms, 3×3×3 k-mesh, bands at 7 k-points, spin-polarised): 82 s on 16 vCPUs (Intel Xeon)."]}}